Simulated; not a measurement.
{"formula": "TiFe", "space_group": "Pm-3m", "property": "the elastic constants, and the bulk, shear and Young's moduli", "method": {"name": "small strains, starting from the crystal as relaxed in MS2", "program": "VASP 6.6.1", "run_in": "MS2", "as_run": ["VASP strained the relaxed crystal, in MS2."], "in_general": "The cell is strained slightly along each independent direction, its atoms are relaxed, and the elastic constants are read from the stresses, in the ground state's own method and magnetic order. The moduli are Hill's means for a dense polycrystal at 0 K. They say how a perfect crystal gives at first, and nothing of when it yields or breaks. Our DFT code, VASP or ABINIT gives the forces and stresses, and our own scripts fit the constants to them. Outside our DFT code they also relax the atoms, and they correct VASP's stress for its cutoff."}, "notes": ["VASP strained the relaxed crystal, in MS2."], "structure": {"cell": {"a": 2.938}, "sites": [["Ti", "1a", 0, 0, 0], ["Fe", "1b", 0.5, 0.5, 0.5]], "relaxed_in": "MS2", "starting_structure": "a measured one from the Crystallography Open Database"}, "values": {"bulk_modulus_in_GPa": 205, "shear_modulus_in_GPa": 133, "Young's_modulus_in_GPa": 329}, "notes_on_the_results": {"notes": ["Elastic constants in GPa (atoms relaxed under strains of about 2%): C₁₁ = 421, C₁₂ = 96.7, C₄₄ = 117.", "A polycrystal, by Hill's mean: bulk modulus 205 GPa, shear modulus 133 GPa, Young's modulus 329 GPa, Poisson's ratio 0.23."]}, "run_times": {"this_calculation": ["The learned potential PET-OMat, finite-difference Hessian to precondition DFT's relaxation, 2 runs (2 atoms): 1 s each on 4 vCPUs (Intel Xeon).", "VASP, MS2 relaxation in a fixed cell for the elastic constants, 2 runs (2 atoms, 28×28×28 k-mesh, 1 step): 7.8 to 11 min each on 16 vCPUs.", "Together these used 5.0 vCPU-hours."]}}